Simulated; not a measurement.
{"formula": "Cu3Co9O16", "space_group": "R3m", "property": "magnetic ground state among collinear orders", "method": {"name": "r²SCAN+U (U = 2.3 eV on Co)", "program": "dft", "known_error": "On oxides and halides with a U in our tests, it told rightly whether a magnet has a net moment or is an antiferromagnet in 158 of 184, missed measured ordered moments by 0.3 μB on average, and gave an order to 10 of 11 that really have none. Its competing phases and elements may have used any of our builds. Put on one zero, their energies agreed within 0.13 meV per atom in nine of ten, but about one magnetic run in fifty ended in another state."}, "notes": ["The moments are spins alone, and a site's is that within a sphere whose radius is about 0.4 of its atom's shortest bond.", "A label such as Cu1 counts that element's sites, in the structure's order.", "The polarisation is averaged over about 0.1 eV.", "r²SCAN binds monovalent Cu in oxides too weakly against divalent Cu and the metal, by about 0.1 eV for each Cu atom in our test against measurement. So it makes Cu₂O unstable against CuO and Cu, though the real one is stable."], "caution": "Some of these results are doubtful; see the notes after them.", "values": {"magnetic_order": "ferrimagnetic", "kind_of_order_is_decided_in_this_method": true, "net_moment_μB_per_formula_unit": 6.0, "magnetisation_T": 0.26, "site_moments_μB": {"Cu1": -0.42, "Cu2": -0.6, "Cu3": 0.89, "Co1": 2.44, "Co2": 2.5, "O1": -0.14, "O3": 0.03, "O5": -0.04, "O6": 0.18, "O7": 0.04, "O8": 0.03}, "spin_polarisation_at_fermi_level_percent": 100, "whole_band_gap_of_the_insulating_spin_eV": 0.79, "list_of_orders": [{"order": "parallel spins on Cu3, Co1 and Co2 with Cu1 and Cu2 opposed", "energy_meV_per_magnetic_atom": 0}, {"order": "spins opposed in none of the Co2–Cu3 pairs at 3.35 Å and 1/4 of the Co1–Cu3 pairs at 5.26 Å", "energy_meV_per_magnetic_atom": 6.2}, {"order": "spins opposed in 2/3 of the Co4–Co4 pairs at 2.85 Å, 2/3 of the Co1–Co4 pairs at 3.34 Å, none of the Co2–Cu3 pairs at 3.35 Å and none of the Co1–Cu3 pairs at 5.26 Å (1.7 to 2.9 μB on only 8/9 of the Co)", "energy_meV_per_magnetic_atom": 1244}, {"order": "spins opposed in all of the Co3–Co5 pairs at 2.83 Å, none of the Co4–Co4 pairs at 2.85 Å, none of the Co1–Co4 pairs at 3.34 Å, none of the Co2–Cu3 pairs at 3.35 Å and none of the Co1–Cu3 pairs at 5.26 Å (1.7 to 2.9 μB on Co)", "energy_meV_per_magnetic_atom": 1365}]}, "structure": {"cell": {"a": 5.718, "c": 28.05}, "sites": [["Cu", "3a", 0, 0, 0], ["Cu", "3a", 0, 0, 0.125], ["Cu", "3a", 0, 0, 0.3117], ["Co", "3a", 0, 0, 0.4991], ["Co", "3a", 0, 0, 0.6245], ["Co", "3a", 0, 0, 0.8114], ["Co", "9b", 0.1659, 0.8341, 0.8939], ["Co", "9b", 0.1669, 0.8331, 0.396], ["O", "3a", 0, 0, 0.1921], ["O", "3a", 0, 0, 0.4302], ["O", "3a", 0, 0, 0.6942], ["O", "3a", 0, 0, 0.9292], ["O", "9b", 0.1476, 0.8524, 0.7683], ["O", "9b", 0.1512, 0.8488, 0.2654], ["O", "9b", 0.1822, 0.8178, 0.0239], ["O", "9b", 0.1854, 0.8146, 0.5218]], "relaxed_in": "r²SCAN+U (U = 2.3 eV on Co)", "starting_structure": "a calculated one from the Alexandria database"}, "ground_state": {"method": "r²SCAN+U", "program": "dft", "energy_above_hull_meV_per_atom": 22}, "notes_on_the_results": {"notes": ["By their coarse meshes of k-points, the list's energies can be several meV off.", "By learned potentials' estimate, a mixture with Cu₅Co₁₉O₃₂ (structure by analogy, space group R3m), which is not calculated here, lies about 3 meV per atom below the lowest calculated mixture of competing phases. That is too little for an estimate to count, so the energy above the hull may be too low. The estimate rests on a structure that a learned potential relaxed, and DFT didn't.", "Spins are parallel out to 3.35 Å, and opposed in all of the Co1–Cu2 pairs at 3.49 Å and in none of the Co1–Co2 pairs at 3.52 Å. That leaves out the Cu atoms with smaller moments.", "This is the lowest state found from 68 collinear starts. The list's distances and energies, per magnetic atom, are from rougher runs with fewer k-points, on the structure relaxed from parallel spins. The list leaves out further states, from +1278 up. The atoms that count as magnetic here are 2/3 of the Cu and 2/9 of the Co.", "The Cu ions lie on a symmetry axis and, by a rough count from the net moment, may have their d level partly filled. Uniform strains that split it led to no clearly lower state, but no run started from a Jahn–Teller distortion that alternates from ion to ion. So r²SCAN+U could have missed a gap that needs such a distortion, or an order of the orbitals or charges.", "The electrons with a U may settle in several states, and this is the lowest that a search found in this cell. A run that starts from free atoms' orbitals, with high parallel spins, ends instead in another metallic state. That lies 238 meV per atom above the lowest state that a search of the orbitals finds, with both on a starting guess that a learned potential had relaxed and DFT hadn't.", "It is a half-metal, with its gap in the minority spin.", "The crystal comes out as a metal with its U, which suits insulators: a U favours moments, and an order of charges or orbitals that would open a gap can be missed."]}}